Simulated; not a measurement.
{"formula": "BaThBr6", "space_group": "Pmma", "property": "point defect", "of": {"defect": "Th on Ba's site"}, "method": {"name": "HSE06 supercell at one k-point, with the atoms held where r²SCAN+rVV10 left them after a search in PBEsol, and corrected for its size", "program": "VASP 6.6.1, with our DFT code for the band gap and the permittivities, and pydefect 0.10.1 for the correction"}, "notes": ["Charges from +2 to 0 were calculated, in a supercell of 48 atoms whose images lie 10.5 Å apart. There, at one mean-value k-point, away from Γ, VASP relaxed ten defect structures with PBEsol, and then, with r²SCAN+rVV10, the best at each charge that the defect held. A relaxation stops, often at its first step in the second functional, once it is predicted to gain under 4 meV more in the first or 8 meV in the second, and that gain is counted. One that runs out of steps may have up to 50 meV left. The size correction (after Kumagai and Oba) uses a static permittivity of 7.4 to 14.3 by axis.", "Only the nearest neighbours are listed, so longer bonds may be left out.", "The remaining notes are on the crystal's structure and ground state.", "The gap of a halide in r²SCAN+rVV10 is typically 25 to 35% too narrow, by our tests.", "With spin–orbit coupling a gap in r²SCAN+rVV10 is usually too narrow, so it needn't be nearer the real one than the gap without."], "caution": "Some of these results are doubtful; see the notes after them.", "values": {"host_band_gap_eV": 4.0, "stable_charges": null, "transition_levels": [{"charges": "+2/+1", "above_valence_band_eV": null, "below_conduction_band_eV": null}, {"charges": "+1/0", "above_valence_band_eV": null, "below_conduction_band_eV": null}]}, "structure": {"cell": {"a": 9.434, "b": 4.545, "c": 11.584}, "sites": [["Ba", "2e", 0.25, 0, 0.2472], ["Th", "2f", 0.25, 0.5, 0.7682], ["Br", "2e", 0.25, 0, 0.5899], ["Br", "2f", 0.25, 0.5, 0.0405], ["Br", "4i", 0.0717, 0, 0.8622], ["Br", "4j", 0.0366, 0.5, 0.3497]], "relaxed_in": "r²SCAN+rVV10", "starting_structure": "a calculated one from the Materials Project"}, "ground_state": {"method": "r²SCAN+rVV10", "program": "our DFT code", "energy_above_hull_meV_per_atom": 45, "magnetic_order": "none"}, "notes_on_the_results": {"notes": ["VASP then ran HSE06 on two of the defect's structures and on the perfect cell, with the atoms held. Those are the states that were stable in r²SCAN or might become so, with any other spin that lay lowest in PBEsol but that neither of the two could hold, and the hybrid hasn't tested any other charge. The valence-band top is the perfect cell's highest level, moved by r²SCAN's step from its k-point to the true top, and the gap of 4.0 eV is HSE06's by our DFT code. These values leave out spin–orbit coupling, which narrows the ground state's gap by 0.17 eV.", "As the Fermi level rises through the gap, the defect's charge seems to go from +2 to +1, then 0. (+2/+1) isn't settled: at a charge of +1, the study in r²SCAN, with self-interaction taken out, traps its electron, and the hybrid binds it less than that study does, and by under 0.6 eV if at all, on a structure from that study. (+1/0) isn't settled: at a charge of +1, the study in r²SCAN, with self-interaction taken out, traps its electron, and the hybrid binds it less than that study does, and by under 0.6 eV if at all, on a structure from that study. It isn't known whether the defect can turn negative.", "Counting from the valence-band top, the study from r²SCAN+rVV10's energies, in the same gap, has (+2/+1) at 2.90 eV; (+1/0) not settled. That study's energy at a charge of +1 isn't plain r²SCAN's, whose self-interaction tends to spread a carrier. The trapped electron's energy is taken from its orbital, as calculated in the same structure without that carrier. Not all of that study's levels are settled.", "At a charge of +2, it has 9 Br at 2.84 to 3.97 Å, where Ba had 9 Br at 3.26 to 3.97 Å.", "With self-interaction taken out, the study in r²SCAN traps an electron 1.09 eV from the conduction-band bottom, at a charge of +1. Methods can differ by half an eV or more on such a carrier, even on one structure.", "Where Th has a partly filled d or f shell, its levels are less sure, since its structures and spins come from semilocal functionals, and a hybrid too can misplace such a shell. Much of the conduction-band bottom lies on Th, whose 5f levels r²SCAN+rVV10 misplaces, so the defect's levels are less sure than usual.", "These further numbers aren't settled. A state at a charge of +1 isn't counted, since a carrier is bound less than in r²SCAN with its self-interaction taken out. If it is counted, then by HSE06's own states, at +2 and +1, (+2/+1) lies 0.40 eV below the conduction-band bottom.", "HSE06 often makes so wide a gap too narrow, by a few tenths of an eV or, in the widest, by over 2 eV, so levels may lie further from one edge or both than is given, and one just inside the true gap may be missed."], "on_the_method": {"known_error": "This sort of defect wasn't checked systematically, but donors' levels deeper than 0.1 eV were 0.3 eV from measured ones on average, and anion vacancies' 0.5 eV."}}, "run_times": {"this_property": ["Our DFT code, r²SCAN single point, 2 runs (16 atoms): 12 s (20 k-points) and 25 s (84 k-points) on 4 vCPUs (AMD EPYC).", "Our DFT code, r²SCAN single point with band energies, 2 runs (16 atoms, 20 k-points): 8 s (bands at 26 k-points) and 18 s (bands at 55 k-points) on 16 vCPUs (AMD EPYC).", "Our DFT code, HSE06 single point with band energies (16 atoms, 20 k-points, bands at 2 k-points): 3.4 min on 16 vCPUs (Intel Xeon).", "Our DFT code, r²SCAN single point with band energies (16 atoms, 63 k-points, bands at 4 k-points): 12 s on 4 vCPUs (Intel Xeon).", "Our DFT code, r²SCAN DFPT Γ-point phonons, permittivity and Born charges with their ground state (16 atoms, 20 k-points, further k-points of its own for the field's response): 46 s on 16 vCPUs (Intel Xeon).", "pydefect, finite-size charge corrections, 17 runs: 2 to 4 s each on 4 vCPUs, summing to 44 s.", "Its runs, timed or not, include those on the perfect crystal, and the semilocal search for the defect's structures."]}}